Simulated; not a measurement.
{"formula": "Ba3Ca2Sb4", "space_group": "C2/m", "property": "orbital make-up of the electronic states", "method": {"name": "r²SCAN+rVV10, with Löwdin's projections of the states", "program": "our DFT code", "known_error": "In our tests on 61 crystals, our DFT code and VASP agreed within 0.05 eV on a centre and 1 point on a share nine times in ten, but another choice of orbitals often changes a share by 10 to 60% of itself, and typically moves a centre by 0.1 eV, or by 0.3 for an early metal's d and 0.7 for a metal's p."}, "notes": ["Our DFT code projects the states on free atoms' orbitals, made orthogonal by Löwdin's method, and our own script averages over energy, so counts and shares are approximate.", "A shell's centre is the mean energy of the middle 80% of its filled states, over all its element's atoms, and its marks are the means around their 10% and 90% points. Its count includes its share of the bonds, so a formally empty shell has one too.", "Energies are from the Fermi level, and states are counted down to −17 eV. A shell may have gaps between its marks, so its centre is a mean and needn't be a level. Weight in a distant band can pull a mark far out, and the centre too.", "Densities of states are of both spins, and are converged to about 5%, except beside narrow peaks and in dips. Those at the Fermi level are averaged over about 0.1 eV, so beside a steep edge they take in its tail.", "The rest of the states lies in shells that aren't named, such as most elements' outer s, or in no orbital, as between the atoms. Most metals' empty p shells aren't projected on, so their neighbours' counts and shares take in part of that weight.", "The empty d shells of Ba and Ca are projected on for the shares, and not for the counts.", "The d shells of Ba and Ca are wide enough to take in part of the neighbours' states, so their weight at the Fermi level can be too high.", "These states are calculated without spin–orbit coupling, which would split Ba 5p and Sb 5p."], "caution": "The crystal's structure or ground state is in some doubt; see the notes after the results.", "structure": {"cell": {"a": 18.138, "b": 5.242, "c": 7.673, "beta": 109.14}, "sites": [["Ba", "2a", 0, 0, 0], ["Ba", "4i", 0.1378, 0, 0.5683], ["Ca", "4i", 0.3298, 0, -0.0023], ["Sb", "4i", 0.2133, 0, 0.2121], ["Sb", "4i", 0.4982, 0, 0.3127]], "relaxed_in": "r²SCAN+rVV10", "starting_structure": "a calculated one from the Alexandria database"}, "values": {"filled_shells": {"Ba 5p": {"electrons_per_atom": 6.0, "centre_eV": -13.58, "lower_mark_eV": -13.8, "upper_mark_eV": -13.4}, "Sb 5s": {"electrons_per_atom": 1.8, "centre_eV": -8.2, "lower_mark_eV": -9.6, "upper_mark_eV": -7.2}, "Sb 5p": {"electrons_per_atom": 4.7, "centre_eV": -1.32, "lower_mark_eV": -2.7, "upper_mark_eV": -0.4}}, "states_at_the_fermi_level_per_eV_per_atom": 0.061, "mean_states_per_eV_per_atom_in_ranges_from_the_fermi_level": {"−1.5 to 0 eV": 0.98, "−0.3 to 0 eV": 0.36, "0 to 0.3 eV": 0.061, "0 to 1.5 eV": 0.11}, "shares_at_the_fermi_level_percent": {"Sb 5p": 54, "Ba 5d": 28, "Ca 3d": 8, "Sb 5s": 5, "the rest": 5}, "states_at_the_fermi_level_per_eV_per_atom_of_its_element": {"Ba 5d": 0.052, "Ca 3d": 0.021, "Sb 5s": 0.007, "Sb 5p": 0.075}}, "ground_state": {"method": "r²SCAN+rVV10", "program": "our DFT code", "energy_above_hull_meV_per_atom": 69, "magnetic_order": "none"}, "notes_on_the_results": {"notes": ["Within 1.5 eV of the Fermi level the density of states, per eV and atom and averaged over about 0.1 eV, is highest (1.57) at −0.90 eV. It stays above half of that from −1.43 to −0.28 eV. Within 1.5 eV of the Fermi level it is lowest (0.050) at +0.05 eV.", "The remaining notes are on the crystal's structure and ground state.", "The ground state's bands, in r²SCAN+rVV10, touch or overlap only slightly, and that functional can close a real gap."]}, "run_times": {"this_property": ["Our DFT code, r²SCAN+rVV10 single point with density of states, 2 runs (9 atoms, 144 k-points, 1,521-point k-mesh for the density of states): 58 to 70 s each on 16 vCPUs (AMD EPYC).", "Of these, the runs added for the analysis of the shells (methods run: r²SCAN+rVV10) used 15 vCPU-minutes.", "Of these, the runs added for the analysis of the Fermi level (methods run: r²SCAN+rVV10) used 19 vCPU-minutes.", "A calculation may also rest on runs that weren't added for it."]}}